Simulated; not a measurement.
{"material": "amorphous Ga₅₀Hf₅₀ oxide", "nominal_atomic_percent": {"Ga": 18.18, "Hf": 18.18, "O": 63.64}, "how_its_cells_were_made": "The learned potential PET-MAD-S 1.6 cooled 6 melts of about 99 atoms (starting temperature 4100 to 4500 K) at 91 to 99 K/ps, with its pressure corrected to DFT's, to 45% of their starting temperature, and then to 300 K in a few ps. VASP, in r²SCAN+rVV10 without spin, then relaxed each glass's atoms and volume at 0 K. Springs kept the hot anions from pairing. So fast a quench leaves more disorder than a real glass has, and the composition may really crystallise or unmix.", "cell": "Number 3 of 6. One cell's values scatter about the glass's.", "atoms_in_the_cell": {"Ga": 18, "Hf": 18, "O": 63}, "structure": {"method": "A learned potential's quench, last relaxed in r²SCAN+rVV10 by our DFT code.", "cubic_cell_side_angstrom": 10.801, "positions_angstrom": {"Ga": [[3.28, 3.38, 7.36], [0.77, 3.92, 3.75], [0.79, 4.95, 1.16], [1.99, 7.07, 3.53], [10.72, 7.19, 8.18], [2.32, 9.55, 8.93], [8.06, 6.69, 1.58], [7.95, 8.53, 9.34], [8.45, 6.61, 6.58], [8.76, 8.33, 3.86], [5.03, 10.57, 4.24], [7.9, 9.94, 1.54], [9.27, 3.69, 6.01], [9.72, 1.2, 7.39], [10.38, 2.05, 1.37], [6.16, 3.57, 8.44], [2.59, 1.29, 4.78], [6.11, 2.76, 4.98]], "Hf": [[0.59, 10.2, 2.78], [2.84, 6.56, 7.03], [10.46, 10.05, 10.34], [8.46, 1.24, 3.88], [5.35, 7.15, 9.1], [2.0, 1.7, 10.2], [0.66, 9.13, 5.9], [0.24, 4.17, 8.88], [6.1, 8.7, 6.23], [4.9, 10.36, 10.56], [5.3, 7.71, 2.48], [6.54, 4.19, 2.39], [8.28, 5.13, 9.9], [3.82, 4.81, 10.53], [3.72, 2.46, 2.15], [7.7, 1.23, 10.28], [5.11, 0.7, 7.4], [2.79, 7.83, 0.71]], "O": [[5.48, 8.8, 4.14], [8.57, 1.62, 1.33], [1.65, 8.41, 7.65], [7.62, 3.14, 3.78], [8.32, 9.98, 10.5], [1.31, 8.84, 10.53], [6.12, 8.95, 9.68], [1.18, 5.83, 8.07], [7.93, 4.82, 1.09], [2.49, 3.46, 0.79], [3.69, 0.11, 8.79], [3.63, 1.11, 0.57], [6.39, 6.03, 2.88], [9.92, 3.06, 7.7], [10.33, 5.16, 10.55], [4.48, 10.17, 5.99], [7.69, 7.81, 5.26], [3.45, 1.82, 6.34], [9.85, 8.5, 9.13], [6.42, 0.25, 0.96], [1.19, 5.54, 2.94], [3.26, 4.81, 6.29], [3.54, 6.81, 2.57], [9.3, 0.78, 9.12], [6.38, 0.97, 4.56], [0.12, 3.96, 5.37], [10.63, 10.62, 6.76], [10.11, 7.57, 6.47], [3.81, 0.77, 3.37], [5.09, 3.69, 1.05], [6.39, 5.33, 8.96], [4.39, 3.35, 8.94], [5.99, 0.98, 9.29], [8.82, 1.8, 5.79], [10.34, 1.17, 3.27], [9.39, 5.71, 8.28], [7.9, 7.0, 10.48], [1.94, 3.1, 8.61], [8.07, 10.11, 3.42], [1.66, 8.51, 2.35], [7.63, 3.16, 9.52], [3.7, 5.93, 8.83], [1.65, 10.53, 4.63], [2.06, 7.47, 5.28], [1.14, 0.21, 9.18], [2.13, 5.93, 0.25], [10.41, 9.07, 4.18], [2.18, 2.69, 3.59], [4.8, 6.52, 0.29], [5.98, 2.64, 6.83], [9.9, 9.67, 1.5], [4.67, 7.58, 7.15], [3.69, 8.54, 9.75], [10.66, 3.66, 2.15], [0.88, 0.68, 1.0], [7.25, 7.61, 7.79], [6.71, 10.3, 7.15], [0.21, 2.68, 10.39], [5.01, 3.33, 3.61], [7.09, 8.3, 1.76], [7.96, 4.92, 6.07], [9.29, 6.95, 2.82], [4.34, 9.12, 1.36]]}}, "density": {"method": "The volume that VASP's r²SCAN+rVV10 gave after the learned potential's quench.", "known_error": "It was 4% from the measured density (root mean square) in 45 oxide glasses and dense films.", "g_per_cm3": 7.22}, "thermal_conductivity": {"method": "Calculated by the harmonic theory of Allen and Feldman, in r²SCAN+rVV10 without spin, by our plane-wave PAW DFT code. That relaxed the cell's atoms again at its volume, to 0.003 eV/Å, and found its force constants by perturbation theory, at 500 eV and Γ. They were interpolated to 4×4×4 wavevectors, with the long-ranged forces of the Born charges. A mode's diffusivity sums its couplings to the others by the heat flux, and we gave that sum's delta function a Gaussian's standard deviation of 1.1 meV, which is four spacings of the lower half of the modes. The modes have Bose–Einstein statistics, and the structure is frozen at every temperature. Anharmonicity, the long free paths of sound waves, any electrons' heat and a film's interfaces are left out.", "known_error": "It usually reads low, and it failed its check on films. For about 55 bulk oxide glasses at room temperature, it gave a median 0.8 of the measured value, and 0.65 to 1.1 for eight in ten. About a quarter of those were measured as diffusivities, which we multiplied by our own heat capacities. For 19 oxide and nitride films the median was 0.8 too, but that range was 0.5 to 1.6, and it predicted the changes between one laboratory's films no better than assuming none. In–Zn and In–Ga–Zn oxides read 0.45 to 0.75, and no oxide of Hf or Zr could be checked. Other temperatures are nearly unchecked, and the cold values can be much lower still, as Si₃N₄'s was at 100 K.", "at_300_k_w_per_m_k": 0.748, "along_x_y_and_z_at_300_k_w_per_m_k": [0.735, 0.767, 0.741], "by_temperature_w_per_m_k": {"100 K": 0.38, "150 K": 0.516, "200 K": 0.618, "250 K": 0.693, "300 K": 0.748, "400 K": 0.817, "500 K": 0.857, "600 K": 0.881}}, "dielectric_response": {"method": "Perturbation theory in r²SCAN+rVV10 by our DFT code, on a shifted 2×2×2 mesh, with the ions' part from the harmonic modes at Γ. One soft mode can dominate that part in a cell.", "known_error": "These weren't themselves checked against measurements. In 356 oxide cells both constants were a median 2% above those of a method in VASP, whose static constant erred by about 25% against measured oxides. That one was 1.6 to 1.8 times too high for five of nine films with much La or Zr, and only 0.4 to 0.6 of the four highest measured constants, those of Nb₂O₅, SrTa₂O₆, LaLuO₃ and a bismuth borate.", "electronic_dielectric_constant": 3.83, "static_dielectric_constant": 14.3, "mean_born_charges_e": {"Ga": 3.03, "Hf": 4.77, "O": -2.23}}, "run_times": ["r²SCAN+rVV10 relaxation, perturbation theory with a field and Allen–Feldman sums in our DFT code (99 atoms): 730 s on 16 vCPUs (AMD EPYC)."]}